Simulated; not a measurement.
{"what": "The least recoil energy that knocks MoCl off a surface, as in sputtering and in the ion step of plasma atomic layer etching", "surface": "a monolayer of MoS₂, then modified (S replaced by Cl: 12 in the cell, or 8.6 per nm²)", "kick": "It's given to the group MoCl, led by its Mo, with ligands that it shared with its neighbours, along the outward normal. All its atoms get the same velocity, whereas a real collision usually hits one. Of a recoil of the Mo alone, only 73% would be the motion of the group as a whole, so its threshold could be quite different.", "series": "Other records change the material, its ending, the modifier, its coverage, the kicked atoms or the angle.", "method": "Born–Oppenheimer molecular dynamics in plane-wave PAW DFT, with r²SCAN in VASP, a cutoff of 400 eV and no dipole correction. It has Γ alone, Gaussian smearing of 0.08 eV, whose free energy it follows, and the PAW files Cl, Mo and S.", "search": "The kicked atoms are given one common velocity, and the rest start still, at 0 K. Velocity Verlet moves them on VASP's forces, with no thermostat and a time step that keeps each move under about 0.1 Å. As bonds stretch, the electrons are solved again from spin-polarised starts, and a lower state is taken. A trial near the threshold then goes back to about where that state became the lower. The energy that it still gains is added to the outward motion of the kicked atoms and their ligands. A trial ends once the leading atom has turned back, or has come clear, with whatever it carries, by 2.5 Å more than the covalent radii's sum and at least 4 Å, or by 0.8 Å less once it's over the whole slab and pulled by under 0.2 eV/Å. One that does neither in 1.6 ps or 700 steps, or that nears the slab's next image, counts as not leaving. One that is clear counts as leaving if it has energy to spare. That is its kinetic energy along the normal, less the binding that remains and the numerical drift of the total energy, of which a hot molecule, or one with atoms that weren't kicked, is charged only its rise's share. The binding comes from the slab and the fragment calculated apart, each neutral and as it stands. Kicks are tried until one that takes it off and one that doesn't lie within 6%. That assumes that a stronger kick never does less, which can fail where the atom runs into others or can take them with it. Where that seemed likely, a weaker kick was tried too.", "limits": "This is one site and one direction, and counts only the first flight. What leaves is taken to be neutral, and the electrons stay in their lowest state that was found. Their total spin is free to change, which a real flight may be too quick for, and would then cost more. There are no vibrations, which would spread the threshold, and no spin–orbit coupling, which would lower it for a heavy open-shell atom. It isn't the ion energy at which sputtering begins, since an ion passes on only part of its energy, and that has to be turned outwards.", "check_against_measurements": "Three thresholds in r²SCAN were checked against electron-beam damage. A threshold's largest part is the energy to free an atom, which was checked by 24 elements' cohesive energies, without zero-point or spin–orbit terms. In r²SCAN those are a mean of 0.36 eV (6%) off, and the differences between elements 0.51 eV (25%), of which 94% have the right sign. The three thresholds meet the marks that were set beforehand, and those differences miss theirs, of 20%. Neither check has a surface of this sort, so it's unchecked.", "slab": "Mo₁₆Cl₁₂S₂₀, over 140 Å². The sheet has the bulk crystal's lattice, and hangs free. The modified layer is the lowest, in r²SCAN+rVV10 in our DFT code, of those that learned potentials proposed after 35,865 trial structures. A plasma leaves a layer that is less ordered, and often thicker. Its lattice is r²SCAN+rVV10's, from our DFT code. Its free atoms were relaxed in r²SCAN in VASP, to a largest force of 0.04 eV/Å.", "threshold_in_r²SCAN": {"eV": 12.5, "between_eV": [12.17, 12.84], "found": "as the middle of those two kicks, to within 2.7%", "the_Mo_leaves_just_above_it_as": "MoCl₂"}, "the_kicked_atoms": {"about": "In r²SCAN, before the kick. Bonds are judged by distance, up to 1.25 times the covalent radii's sum, but none is counted between a compound's cations, and only one for an H on a non-metal. Bader's charges scatter by about 0.1 e between like atoms.", "kicked_mass_Da": 131.4, "depth_of_the_Mo_under_the_highest_atom_Å": 1.97, "bonds_to_the_rest_Å": {"Mo–S": [2.34, 2.38, 2.5], "Mo–Cl": [2.48, 2.56], "Cl–Mo": [2.46, 2.48]}, "bonds_within_the_group_Å": {"Mo–Cl": [2.47]}, "in_the_way": "Going straight, a kicked Mo would pass 2.09 Å from Cl 27. They're 2.56 Å apart at rest, and their covalent radii sum to 2.56. So it probably has to squeeze past, and the threshold may not be a measure of its bonds alone.", "Bader_charges_e": {"the_kicked_Mo": 1.12, "the_whole_group": 0.64, "mean_of_the_atoms_that_hold_it": {"Cl": -0.55, "Mo": 1.12, "S": -0.53}}, "the_slab's_gap_on_these_k_points_eV": 0.19}, "frozen_removal_energy": {"about": "The energy to take the kicked atoms far away with every atom frozen, theirs and the slab's, as single points on the r²SCAN structure. The slab and the free atoms are each neutral, and each the lowest that a few starting spins led to. The other methods start from r²SCAN's electronic states, and only rVV10 has long-range dispersion. Nothing relaxes, so it's more than a desorption energy.", "eV": {"r²SCAN": 8.96, "r²SCAN+rVV10": 9.47, "PBEsol": 10.57, "RPBE": 7.8, "HSE06": 8.46}, "the_methods": "agree that it costs energy", "spread_eV": 2.77, "spread_%_of_r²SCAN's": 30.9, "moments_in_r²SCAN_μB": {"free MoCl": 5, "the slab that is left": 1.0}}, "trials_in_r²SCAN": [{"kick_eV": 12.17, "outcome": "the Mo turned back", "after_fs": 796, "steps_calculated": 201, "highest_rise_of_the_group's_centre_Å": 5.77, "gained_by_changes_of_spin_state_eV": 0.07, "drift_of_the_total_energy_%_of_the_kick": -0.4}, {"kick_eV": 12.84, "outcome": "MoCl₂ leaves", "after_fs": 386, "steps_calculated": 110, "highest_rise_of_the_group's_centre_Å": 6.19, "kinetic_energy_along_the_normal_eV": 0.93, "binding_that_remains_eV": 0.08, "spare_eV": 0.83, "gained_by_changes_of_spin_state_eV": 0.04, "drift_of_the_total_energy_%_of_the_kick": 0.2}], "the_slowest_flight_that_left": {"about": "In r²SCAN, after the kick of 12.84 eV. The rise, the kinetic energy and the pull are along the normal, for the centre of mass of the kicked atoms with any ligands that hung on them, less any that have broken away. Their moment is that within the PAW spheres, which hold only part of it.", "columns": ["fs", "rise_Å", "kinetic_energy_eV", "the_cell's_potential_energy_eV", "pull_back_eV_per_Å", "moment_μB"], "rows": [[13.7, 0.56, 9.48, 3.13, 10.0, 0.0], [27.91, 1.03, 5.45, 5.59, 6.11, 1.69], [47.71, 1.53, 3.97, 6.82, 0.76, 2.55], [68.32, 2.02, 3.63, 7.35, 0.87, 2.64], [92.84, 2.56, 2.94, 7.56, 1.7, 2.45], [117.77, 3.04, 2.18, 7.71, 0.75, 2.53], [147.56, 3.56, 1.96, 9.04, 1.08, 2.94], [177.28, 4.01, 1.26, 9.67, 1.37, 3.42], [219.75, 4.51, 0.67, 9.11, 1.1, 3.55], [270.71, 5.04, 1.05, 8.94, 0.31, 3.33], [314.7, 5.52, 0.57, 9.59, 0.83, 3.61], [369.91, 6.03, 0.72, 9.9, 0.3, 3.26]], "hardest_pull_eV_per_Å": 10.19, "at_a_rise_of_Å": 0.65, "as_MoCl₂_comes_clear": {"angle_from_the_normal_deg": 1, "kinetic_energy_of_its_sideways_motion_eV": 0.0, "kinetic_energy_of_its_rotation_and_vibration_eV": 0.9, "kinetic_energy_of_the_slab_eV": 1.71, "largest_move_of_an_atom_of_the_slab_Å": 0.93}}, "tests_of_the_method": {"The frozen removal energy in r²SCAN on a shifted 2×2 mesh": {"eV": 8.83, "difference_eV": -0.13, "difference_%": -1.5}, "The whole search in PBEsol, on the slab relaxed in it at the same lattice": {"eV": 14.36, "difference_eV": 1.85, "difference_%": 14.8, "between_eV": [14.09, 14.62], "what_leaves_instead": "MoCl₃"}, "The whole search in RPBE, on the slab relaxed in it at the same lattice": {"eV": 11.34, "difference_eV": -1.16, "difference_%": -9.3, "between_eV": [11.04, 11.65]}}, "structure": {"about": "In Å, with atoms counted from 0.", "cell": [[12.693, 0.0, 0.0], [-6.346, 10.992, 0.0], [0.0, 0.0, 17.4]], "symbols": ["S", "S", "S", "S", "S", "S", "S", "S", "S", "S", "S", "S", "S", "S", "S", "S", "Mo", "Mo", "S", "Cl", "Mo", "Mo", "Mo", "Mo", "Mo", "Mo", "S", "Cl", "Mo", "Mo", "S", "Mo", "Mo", "Cl", "Mo", "Mo", "Cl", "Mo", "Mo", "Cl", "Cl", "Cl", "Cl", "Cl", "Cl", "Cl", "S", "Cl"], "positions": [[1.477, 1.004, 1.822], [-0.012, 3.7, 2.35], [-1.664, 6.446, 1.809], [-3.19, 9.22, 2.139], [4.66, 0.955, 2.267], [3.218, 3.701, 1.964], [1.519, 6.375, 2.148], [-0.011, 9.116, 1.855], [7.919, 0.938, 1.835], [6.307, 3.735, 2.141], [4.624, 6.492, 1.836], [3.157, 9.144, 2.338], [11.064, 0.885, 2.129], [9.496, 3.697, 1.825], [7.857, 6.433, 2.291], [6.393, 9.168, 1.933], [0.049, 1.588, 3.626], [-1.897, 4.791, 3.467], [0.023, -0.004, 5.376], [-0.018, 5.512, 5.143], [-2.923, 7.361, 3.568], [-4.98, 10.362, 3.511], [1.846, 4.574, 3.663], [-0.344, 7.431, 3.489], [-1.351, 9.91, 3.632], [-3.559, 12.95, 3.511], [-1.615, 8.267, 5.318], [-1.637, 13.782, 5.012], [6.585, 1.727, 3.616], [4.573, 4.873, 3.527], [6.315, 0.04, 5.284], [3.209, 7.093, 3.618], [1.255, 10.27, 3.468], [3.15, 11.0, 5.072], [8.082, 4.351, 3.574], [5.986, 7.419, 3.502], [7.892, 8.301, 5.015], [5.054, 10.059, 3.652], [2.887, 13.027, 3.477], [4.702, 13.747, 5.135], [4.68, 8.252, 5.361], [-3.173, 11.055, 5.088], [6.347, 5.53, 5.123], [1.534, 8.236, 5.112], [-4.855, 13.773, 5.376], [9.448, 5.554, 5.311], [7.901, 2.751, 5.305], [3.214, 5.473, 5.497]], "held_atoms": [], "kicked_atoms": [29, 47], "direction_of_the_kick": [0, 0, 1], "moves_of_over_0.2_Å_by_the_end_of_the_trial_at_12.84_eV": {"S 0": [-0.04, -0.28, 0.57], "S 1": [0.07, 0.06, 0.78], "S 2": [0.02, -0.05, 0.79], "S 3": [-0.15, -0.05, 0.75], "S 4": [-0.01, -0.19, 0.33], "S 5": [-0.2, -0.18, 0.09], "S 6": [0.06, 0.13, 0.51], "S 7": [0.01, -0.01, 0.78], "S 8": [0.11, -0.06, 0.51], "S 9": [0.24, -0.36, -0.2], "S 10": [0.19, -0.34, 0.6], "S 11": [-0.02, 0.16, 0.61], "S 12": [0.14, 0.01, 0.76], "S 13": [0.43, -0.03, 0.75], "S 14": [0.07, -0.12, 0.64], "S 15": [-0.17, -0.04, 0.54], "Mo 16": [0.2, -0.03, 0.69], "Mo 17": [0.12, 0.04, 0.92], "S 18": [0.0, -0.05, 0.69], "Cl 19": [0.27, 0.04, 0.7], "Mo 20": [0.0, -0.02, 0.75], "Mo 21": [-0.17, -0.21, 0.65], "Mo 22": [0.33, 0.01, 0.2], "Mo 23": [0.01, -0.05, 0.76], "Mo 24": [-0.03, 0.01, 0.69], "S 26": [-0.01, 0.01, 0.73], "Cl 27": [0.08, 0.45, -0.26], "Mo 28": [-0.12, -0.08, 0.31], "Mo 29": [-0.74, 0.94, 6.14], "S 30": [-0.07, 0.2, 0.58], "Mo 31": [0.2, 0.13, 0.34], "Mo 32": [0.07, 0.14, 0.67], "Cl 33": [-0.09, -0.06, 0.68], "Mo 34": [-0.2, -0.24, -0.05], "Mo 35": [0.04, -0.07, 0.45], "Cl 36": [-0.03, -0.17, 0.63], "Mo 37": [-0.06, -0.05, 0.66], "Mo 38": [0.09, -0.14, 0.57], "Cl 39": [0.04, -0.1, 0.7], "Cl 40": [0.04, -0.4, 0.62], "Cl 41": [-0.06, -0.03, 0.41], "Cl 42": [-0.75, -0.51, 3.2], "Cl 43": [0.09, -0.04, 0.48], "Cl 44": [0.39, 0.08, 0.33], "Cl 45": [-0.13, -0.02, 0.73], "S 46": [-0.18, 0.17, 0.2], "Cl 47": [0.19, 0.59, 6.32]}}, "run_times": ["r²SCAN relaxation in VASP (48 atoms): 711 s on 16 vCPUs (AMD EPYC).", "single point in VASP (r²SCAN), 5 runs (45 to 48 atoms): 65 to 988 s each on 16 vCPUs (AMD EPYC, Intel Xeon).", "single points of a free atom or molecule in VASP, in several spin states (r²SCAN), 2 runs (2 to 3 atoms): 467 to 704 s each on 16 vCPUs (AMD EPYC).", "a leg of a r²SCAN trajectory in VASP, 9 runs (48 atoms): 1,669 to 4,911 s each on 16 vCPUs (AMD EPYC, Intel Xeon).", "PBEsol relaxation in VASP (48 atoms): 423 s on 16 vCPUs (AMD EPYC).", "a leg of a PBEsol trajectory in VASP, 12 runs (48 atoms): 936 to 4,606 s each on 16 vCPUs (AMD EPYC, Intel Xeon).", "single point in VASP (PBEsol), 3 runs (44 to 45 atoms): 142 to 303 s each on 16 vCPUs (AMD EPYC).", "single points of a free atom or molecule in VASP, in several spin states (PBEsol), 3 runs (3 to 4 atoms): 127 to 259 s each on 16 vCPUs (AMD EPYC, Intel Xeon).", "RPBE relaxation in VASP (48 atoms): 233 s on 16 vCPUs (AMD EPYC).", "a leg of a RPBE trajectory in VASP, 5 runs (48 atoms): 2,501 to 4,550 s each on 16 vCPUs (AMD EPYC).", "single point in VASP (RPBE), 2 runs (45 atoms): 152 to 189 s each on 16 vCPUs (AMD EPYC).", "single points of a free atom or molecule in VASP, in several spin states (RPBE), 2 runs (3 atoms): 162 to 253 s each on 16 vCPUs (AMD EPYC).", "single points in VASP (r²SCAN, r²SCAN+rVV10, PBEsol, RPBE), 2 runs (46 to 48 atoms): 175 to 248 s each on 16 vCPUs (AMD EPYC, Intel Xeon).", "single points of a free atom or molecule in VASP, in several spin states (r²SCAN, r²SCAN+rVV10, PBEsol, RPBE) (2 atoms): 273 s on 16 vCPUs (AMD EPYC).", "r²SCAN single point in VASP, with Bader's charges by critic2 (48 atoms): 149 s on 16 vCPUs (AMD EPYC).", "single points in VASP (r²SCAN, HSE06), 2 runs (46 to 48 atoms): 382 to 2,197 s each on 16 vCPUs (AMD EPYC).", "single points of a free atom or molecule in VASP, in several spin states (r²SCAN, HSE06) (2 atoms): 245 s on 16 vCPUs (Intel Xeon)."]}